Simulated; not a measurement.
{"formula": "SrNb10SiO19", "space_group": "P6_3", "property": "refractive index and optical absorption", "method": {"name": "r²SCAN by independent particles, moved to HSE06's gap, without excitons, local fields, phonons or spin–orbit coupling", "program": "dft", "known_error": "We have no test on magnets, and in our tests on 54 other crystals with direct gaps over 1.2 eV, it missed the refractive index measured below the gap by 3% on average."}, "notes": ["The onsets share the error of HSE06's gap. We have no test on such magnets, and in our tests on 44 magnetic insulators of 3d metals HSE06 missed the measured gap by 0.7 eV on average.", "The remaining notes are on the crystal's structure and ground state.", "r²SCAN can choose the wrong magnetic order, or give one to a crystal that really has none."], "caution": "Some of these results are doubtful; see the notes after them.", "values": {"refractive_index_at_long_wavelengths": 3.12, "electronic_permittivity": 9.71, "refractive_index_at_589_nm": 3.13, "refractive_index_at_589_nm_by_polarisation": {"across c": 3.25, "along c": 2.88}, "birefringence_at_long_wavelengths": 0.322, "birefringence_at_589_nm": 0.467, "abbe_number": null, "onset_of_direct_absorption_at_1_per_μm_eV": 1.2, "onset_above_band_gap_eV": 0.02, "onset_of_direct_absorption_at_10_per_μm_eV": 1.8, "direct_absorption_at_589_nm_per_μm": 23, "efficiency_of_an_ideal_solar_cell_0.5_μm_thick_by_direct_absorption_percent": 32.3}, "structure": {"cell": {"a": 7.748, "c": 14.486}, "sites": [["Sr", "2b", "1/3", "2/3", 0.0033], ["Nb", "2b", "1/3", "2/3", 0.2708], ["Nb", "6c", 0.0474, 0.8194, 0.4316], ["Nb", "6c", 0.1142, 0.6394, 0.7656], ["Nb", "6c", 0.1352, 0.4501, 0.6041], ["Si", "2a", 0, 0, 0.2144], ["O", "2a", 0, 0, 0.3282], ["O", "6c", 0.0543, 0.7893, 0.0048], ["O", "6c", 0.0794, 0.8511, 0.6843], ["O", "6c", 0.0936, 0.6416, 0.5228], ["O", "6c", 0.1007, 0.5923, 0.1841], ["O", "6c", 0.1353, 0.4383, 0.8534], ["O", "6c", 0.1596, 0.4238, 0.3416]], "relaxed_in": "r²SCAN", "starting_structure": "a guess, made by putting other elements into another crystal's structure, and relaxing or resizing it with learned potentials"}, "ground_state": {"method": "r²SCAN", "program": "dft", "energy_above_hull_meV_per_atom": 0, "magnetic_order": "antiferromagnetic"}, "notes_on_the_results": {"notes": ["Every transition is moved up by 0.63 eV, which makes the least direct gap 1.20 eV, as in HSE06. That is also its band gap, to within 0.02 eV.", "The transition across r²SCAN's least direct gap is weak: its Kane energy 2|p|²/m is 0.01 eV, as a mean over polarisations (0.02 across c and 0.00 along c). The first transition at that point whose mean Kane energy is 1 eV or more lies 1.44 eV higher.", "The polarisations' onsets lie close together: their spread, from where one reaches 1 per μm to where all do, is 0.04 eV.", "Up to 8 eV, the mean ε₂, smoothed by 0.1 eV, has peaks of 7.2 at 2.0 eV, 8.5 at 2.8 eV, 8.4 at 5.5 eV and 6.2 at 6.6 eV.", "Light of 589 nm lies above the direct gap, so the index there is the real part of a complex one, which we haven't tested and which can change fast with the wavelength. The mean index doesn't rise from 656 nm to 486, where it is 3.74 and 3.28, so it has no Abbe number.", "Sunlight (AM1.5G) offers 40.9 mA/cm² above the band gap of 1.18 eV, of which a film 500 nm thick on a mirror, with no reflection at its front, absorbs 39.6. With only the radiative loss of a perfect absorber with that gap, a film's efficiency would be 32.3%. That is as uncertain as the absorption near the edge.", "The shift exceeds the gap that it corrects, so the strength of the absorption near the edge is uncertain. Where that absorption is strong, the index is uncertain too, even at long wavelengths. In a magnet one shift for all transitions is crude, and those within an ion's own shell, which colour many such crystals, are missing.", "The order of its spins splits polarisations that the given structure makes alike, so the spread of the onsets is unsure, and the birefringence may owe something to that order.", "HSE06 can hold up moments and open a false gap in a compound of a 4d or 5d metal that is really a metal, as many ruthenates and molybdates are.", "The remaining notes are on the crystal's structure and ground state.", "Where a spin is spread over several atoms, as here, the gap in r²SCAN was typically about half of HSE06's in our tests."]}, "run_times": {"this_property": ["HSE06 single point with band energies (124 atoms, 4 k-points, bands at 3 k-points, spin-polarised): 15 min on 32 vCPUs (AMD EPYC).", "r²SCAN single point with independent-particle optics (124 atoms, 54 k-points, 1,072 bands, k·p interpolation between the k-points, spin-polarised): 23 min on 32 vCPUs (AMD EPYC).", "r²SCAN single point with independent-particle optics (124 atoms, 54 k-points, 1 k-point for the optics, 372 empty bands, spin-polarised): 28 min on 32 vCPUs (AMD EPYC).", "Together these used 35 vCPU-hours."]}}